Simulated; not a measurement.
{"formula": "Ti8GaSb2", "space_group": "C2/m", "property": "plasma frequency and Fermi velocity", "method": {"name": "r²SCAN", "program": "The DFT code and BoltzTraP2 26.3.1", "known_error": "In our tests on 28 metals, its plasma frequencies missed the measured ones by 13% in the median and were mostly too high, most of all in the magnets Fe and FeSn, at 1.7 and 2.6 times the measured."}, "notes": ["BoltzTraP2 interpolated the bands from 2102 irreducible k-points. The sums over the Fermi surface are at 300 K, without spin–orbit coupling, averaged over magnetic domains. The plasma frequency is Drude's, unscreened. All electrons are taken to have one mean free path λ, which isn't calculated. Correlations that make electrons heavier are left out.", "These are the figures of the magnetic order that is given, and can change much with that order.", "The remaining notes are on the crystal's structure and ground state.", "r²SCAN can give a metal moments that are too large, or that the real one lacks, and can choose the wrong order."], "caution": "The crystal's structure or ground state is in some doubt; see the notes after the results.", "values": {"plasma_frequency_eV": 1.3, "rms_fermi_velocity_1e5_m_per_s": 1.56, "resistivity_times_mean_free_path_1e-16_ohm_m2": 48.3, "lowest_plasma_frequency_eV": 1.22, "highest_plasma_frequency_eV": 1.4, "resistivity_times_mean_free_path_along_best_axis_1e-16_ohm_m2": 43.2, "resistivity_times_mean_free_path_along_worst_axis_1e-16_ohm_m2": 54.0}, "structure": {"cell": {"a": 15.521, "b": 3.881, "c": 6.992, "beta": 110.74}, "sites": [["Ti", "4i", 0.0786, 0, 0.4445], ["Ti", "4i", 0.1737, 0, 0.9227], ["Ti", "4i", 0.3593, 0, 0.7938], ["Ti", "4i", 0.4589, 0, 0.2405], ["Ga", "2a", 0, 0, 0], ["Sb", "4i", 0.2926, 0, 0.3372]], "relaxed_in": "r²SCAN", "starting_structure": "a calculated one from the Alexandria database"}, "ground_state": {"method": "r²SCAN", "program": "dft", "energy_above_hull_meV_per_atom": 77, "magnetic_order": "antiferromagnetic"}, "notes_on_the_results": {"notes": ["The plasma frequency is 1.40 eV at 24° from the normal to the ab plane, 1.29 at 4° from [10−1] and 1.22 along b, with a root mean square of 1.30. On their own k-mesh, these sums have 0.48 states per eV and atom at the Fermi level.", "The resistivity times λ is 43.2 × 10⁻¹⁶ Ω m² at 30° from the normal to the ab plane, 48.8 at 10° from [10−1] and 54.0 along b, with a harmonic mean of 48.3.", "The remaining notes are on the crystal's structure and ground state.", "In its magnetic order, a distortion strains the crystal by up to 0.3% and shifts atoms by up to 0.01 Å, which is averaged out in the structure that is given."]}, "run_times": {"this_property": ["r²SCAN single point with band energies, 12 runs (22 atoms, 240 k-points, spin-polarised): from 1.9 min (bands at 106 k-points) to 5.7 min (bands at 420 k-points) on 16 vCPUs, summing to 42 min.", "BoltzTraP2, band interpolation and Boltzmann transport, 4 runs (22 atoms, 22 bands): from 5 s (106 irreducible k-points) to 20 s (2,102 irreducible k-points) on 4 vCPUs (Intel Xeon), summing to 37 s.", "Together these used 11 vCPU-hours."]}}